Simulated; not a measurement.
{"formula": "SrCu4Ga2", "space_group": "I4/mcm", "property": "plasma frequency and Fermi velocity", "method": {"name": "r²SCAN", "program": "The DFT code and BoltzTraP2 26.3.1", "known_error": "In our tests on 28 metals, its plasma frequencies missed the measured ones by 13% in the median and were mostly too high, most of all in the magnets Fe and FeSn, at 1.7 and 2.6 times the measured."}, "notes": ["BoltzTraP2 interpolated the bands from 574 irreducible k-points. The sums over the Fermi surface are at 300 K, without spin–orbit coupling. The plasma frequency is Drude's, unscreened. All electrons are taken to have one mean free path λ, which isn't calculated. Correlations that make electrons heavier are left out."], "values": {"plasma_frequency_eV": 4.92, "rms_fermi_velocity_1e5_m_per_s": 6.14, "resistivity_times_mean_free_path_1e-16_ohm_m2": 13.2, "lowest_plasma_frequency_eV": 4.39, "highest_plasma_frequency_eV": 5.85, "resistivity_times_mean_free_path_along_best_axis_1e-16_ohm_m2": 9.14, "resistivity_times_mean_free_path_along_worst_axis_1e-16_ohm_m2": 16.9}, "structure": {"cell": {"a": 7.789, "c": 7.464}, "sites": [["Sr", "4a", 0, 0, 0.25], ["Cu", "16l", 0.1383, 0.6383, 0.1624], ["Ga", "8h", 0.3415, 0.8415, 0]], "relaxed_in": "r²SCAN", "starting_structure": "a calculated one from the Alexandria database"}, "ground_state": {"method": "r²SCAN", "program": "dft", "energy_above_hull_meV_per_atom": 30, "magnetic_order": "none"}, "notes_on_the_results": {"notes": ["The plasma frequency is 4.39 eV in the ab plane and 5.85 along c, with a root mean square of 4.92. On their own k-mesh, these sums have 0.40 states per eV and atom at the Fermi level.", "The resistivity times λ is 16.9 × 10⁻¹⁶ Ω m² in the ab plane and 9.14 along c, with a harmonic mean of 13.2."]}, "run_times": {"this_property": ["r²SCAN single point with band energies (14 atoms, 192 k-points, bands at 40 k-points): 35 s on 4 vCPUs (AMD EPYC).", "r²SCAN single point with band energies, 6 runs (14 atoms, 192 k-points): from 13 s (bands at 94 k-points) to 44 s (bands at 574 k-points) on 16 vCPUs (AMD EPYC), summing to 3.2 min.", "BoltzTraP2, band interpolation and Boltzmann transport, 4 runs (14 atoms, 6 bands): from 4 s (40 irreducible k-points) to 8 s (574 irreducible k-points) on 4 vCPUs (Intel Xeon), summing to 25 s.", "Together these used 56 vCPU-minutes."]}}